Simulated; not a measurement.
{"formula": "CaBi2O5", "space_group": "Pbca", "property": "infrared spectrum", "method": {"name": "r²SCAN, from the harmonic vibrations at Γ and the Born charges", "program": "dft", "known_error": "In our tests of r²SCAN on 200 measured infrared and Raman lines of 41 crystals, half of the frequencies were within 1.6% and nine in ten within 7%, soft ones worst, but no intensity was compared with a measurement."}, "notes": ["By symmetry, the optical modes are 24Ag + 24B1g + 24B2g + 24B3g, seen in Raman spectra alone; 23B1u + 23B2u + 23B3u, seen in infrared spectra alone; and 24Au, seen in neither.", "Only a few kinds of bond are examined in naming a mode's motion, so it may also stretch others.", "The lines are at their harmonic, transverse frequencies. Stability away from Γ wasn't calculated. Intensities are areas, averaged over directions and for a mole of the formula as it's written. A relative one has the largest as 100, and is null where symmetry forbids the line. Brackets give the direction of the field that is absorbed. Only the main shares of the kinetic energy are given.", "The values leave out spin–orbit coupling."], "caution": "The crystal's structure or ground state is in some doubt; see the notes after the results.", "structure": {"cell": {"a": 5.641, "b": 16.486, "c": 10.571}, "sites": [["Ca", "8c", 0.0061, 0.0918, 0.1449], ["Bi", "8c", 0.0255, 0.7606, 0.147], ["Bi", "8c", 0.0543, 0.5613, 0.8767], ["O", "8c", 0.0915, 0.1707, 0.6915], ["O", "8c", 0.219, 0.0049, 0.7309], ["O", "8c", 0.1579, 0.0544, 0.4594], ["O", "8c", 0.2516, 0.6851, 0.2688], ["O", "8c", 0.3192, 0.6258, 0.9592]], "relaxed_in": "r²SCAN", "starting_structure": "a calculated one from the Materials Project"}, "values": {"infrared_active_lines": 69, "strongest_line_cm-1": 385, "its_intensity_km_per_mol": 796, "total_intensity_km_per_mol": 6262, "highest_polar_longitudinal_frequency_cm-1": 637, "lines": [{"frequency_cm-1": 33, "symmetry": "Au", "relative_intensity": null, "raman_active": false, "kinetic_energy": "Bi 78%, O 17%"}, {"frequency_cm-1": 42, "symmetry": "B2u (∥ b)", "relative_intensity": 0, "raman_active": false, "kinetic_energy": "Bi 78%, O 19%"}, {"frequency_cm-1": 42, "symmetry": "Ag", "relative_intensity": null, "raman_active": true, "kinetic_energy": "Bi 82%"}, {"frequency_cm-1": 48, "symmetry": "B1g", "relative_intensity": null, "raman_active": true, "kinetic_energy": "Bi 84%, O 16%"}, {"frequency_cm-1": 49, "symmetry": "B3u (∥ a)", "relative_intensity": 0, "raman_active": false, "kinetic_energy": "Bi 88%"}, {"frequency_cm-1": 49, "symmetry": "Ag", "relative_intensity": null, "raman_active": true, "kinetic_energy": "Bi 85%"}, {"frequency_cm-1": 52, "symmetry": "B2g", "relative_intensity": null, "raman_active": true, "kinetic_energy": "Bi 84%"}, {"frequency_cm-1": 52, "symmetry": "Au", "relative_intensity": null, "raman_active": false, "kinetic_energy": "Bi 85%"}, {"frequency_cm-1": 60, "symmetry": "B2u (∥ b)", "relative_intensity": 0, "raman_active": false, "kinetic_energy": "Bi 84%"}, {"frequency_cm-1": 62, "symmetry": "B3g", "relative_intensity": null, "raman_active": true, "kinetic_energy": "Bi 88%"}, {"frequency_cm-1": 65, "symmetry": "Ag", "relative_intensity": null, "raman_active": true, "kinetic_energy": "O 83%"}, {"frequency_cm-1": 66, "symmetry": "B1g", "relative_intensity": null, "raman_active": true, "kinetic_energy": "O 77%, Bi 17%"}, {"frequency_cm-1": 67, "symmetry": "B3u (∥ a)", "relative_intensity": 7, "raman_active": false, "kinetic_energy": "Bi 82%, O 15%"}, {"frequency_cm-1": 70, "symmetry": "B3g", "relative_intensity": null, "raman_active": true, "kinetic_energy": "Bi 90%"}, {"frequency_cm-1": 73, "symmetry": "B1u (∥ c)", "relative_intensity": 0, "raman_active": false, "kinetic_energy": "Bi 92%"}, {"frequency_cm-1": 74, "symmetry": "B2g", "relative_intensity": null, "raman_active": true, "kinetic_energy": "Bi 85%"}, {"frequency_cm-1": 79, "symmetry": "B1g", "relative_intensity": null, "raman_active": true, "kinetic_energy": "Bi 79%, O 18%"}, {"frequency_cm-1": 79, "symmetry": "B1u (∥ c)", "relative_intensity": 0, "raman_active": false, "kinetic_energy": "Bi 85%"}, {"frequency_cm-1": 85, "symmetry": "Au", "relative_intensity": null, "raman_active": false, "kinetic_energy": "Bi 94%"}, {"frequency_cm-1": 91, "symmetry": "B2g", "relative_intensity": null, "raman_active": true, "kinetic_energy": "O 65%, Bi 34%"}, {"frequency_cm-1": 93, "symmetry": "B2u (∥ b)", "relative_intensity": 0, "raman_active": false, "kinetic_energy": "Bi 80%"}, {"frequency_cm-1": 95, "symmetry": "B3u (∥ a)", "relative_intensity": 2, "raman_active": false, "kinetic_energy": "Bi 75%"}, {"frequency_cm-1": 97, "symmetry": "B3g", "relative_intensity": null, "raman_active": true, "kinetic_energy": "O 67%, Bi 32%"}, {"frequency_cm-1": 98, "symmetry": "Au", "relative_intensity": null, "raman_active": false, "kinetic_energy": "Bi 72%, O 24%"}, {"frequency_cm-1": 98, "symmetry": "B1u (∥ c)", "relative_intensity": 0, "raman_active": false, "kinetic_energy": "Bi 75%, O 22%"}, {"frequency_cm-1": 98, "symmetry": "B1g", "relative_intensity": null, "raman_active": true, "kinetic_energy": "Bi 89%"}, {"frequency_cm-1": 100, "symmetry": "Ag", "relative_intensity": null, "raman_active": true, "kinetic_energy": "Bi 89%"}, {"frequency_cm-1": 105, "symmetry": "B1g", "relative_intensity": null, "raman_active": true, "kinetic_energy": "Bi 77%"}, {"frequency_cm-1": 108, "symmetry": "Au", "relative_intensity": null, "raman_active": false, "kinetic_energy": "Bi 83%"}, {"frequency_cm-1": 111, "symmetry": "B1u (∥ c)", "relative_intensity": 0, "raman_active": false, "kinetic_energy": "Bi 75%, O 21%"}, {"frequency_cm-1": 113, "symmetry": "Ag", "relative_intensity": null, "raman_active": true, "kinetic_energy": "Bi 73%"}, {"frequency_cm-1": 116, "symmetry": "B3u (∥ a)", "relative_intensity": 5, "raman_active": false, "kinetic_energy": "Bi 68%, O 28%"}, {"frequency_cm-1": 117, "symmetry": "B3g", "relative_intensity": null, "raman_active": true, "kinetic_energy": "Bi 70%, O 26%"}, {"frequency_cm-1": 117, "symmetry": "B2g", "relative_intensity": null, "raman_active": true, "kinetic_energy": "Bi 79%, O 17%"}, {"frequency_cm-1": 121, "symmetry": "B2u (∥ b)", "relative_intensity": 13, "raman_active": false, "kinetic_energy": "Bi 73%, O 25%"}, {"frequency_cm-1": 122, "symmetry": "Ag", "relative_intensity": null, "raman_active": true, "kinetic_energy": "Bi 85%"}, {"frequency_cm-1": 125, "symmetry": "B3g", "relative_intensity": null, "raman_active": true, "kinetic_energy": "Bi 95%"}, {"frequency_cm-1": 126, "symmetry": "B1g", "relative_intensity": null, "raman_active": true, "kinetic_energy": "Bi 81%"}, {"frequency_cm-1": 126, "symmetry": "B2g", "relative_intensity": null, "raman_active": true, "kinetic_energy": "Bi 93%"}, {"frequency_cm-1": 127, "symmetry": "Au", "relative_intensity": null, "raman_active": false, "kinetic_energy": "Bi 77%, O 19%"}, {"frequency_cm-1": 127, "symmetry": "B1u (∥ c)", "relative_intensity": 0, "raman_active": false, "kinetic_energy": "Bi 87%"}, {"frequency_cm-1": 135, "symmetry": "B2u (∥ b)", "relative_intensity": 0, "raman_active": false, "kinetic_energy": "O 86%"}, {"frequency_cm-1": 135, "symmetry": "B3u (∥ a)", "relative_intensity": 4, "raman_active": false, "kinetic_energy": "O 55%, Bi 40%"}, {"frequency_cm-1": 137, "symmetry": "Au", "relative_intensity": null, "raman_active": false, "kinetic_energy": "O 60%, Ca 26%"}, {"frequency_cm-1": 146, "symmetry": "B3g", "relative_intensity": null, "raman_active": true, "kinetic_energy": "Bi 63%, O 23%"}, {"frequency_cm-1": 149, "symmetry": "B2u (∥ b)", "relative_intensity": 0, "raman_active": false, "kinetic_energy": "Bi 90%"}, {"frequency_cm-1": 150, "symmetry": "B3u (∥ a)", "relative_intensity": 11, "raman_active": false, "kinetic_energy": "Bi 73%, O 26%"}, {"frequency_cm-1": 151, "symmetry": "B2g", "relative_intensity": null, "raman_active": true, "kinetic_energy": "Bi 66%, O 27%"}, {"frequency_cm-1": 153, "symmetry": "B1u (∥ c)", "relative_intensity": 0, "raman_active": false, "kinetic_energy": "O 45%, Ca 33%, Bi 22%"}, {"frequency_cm-1": 156, "symmetry": "B2g", "relative_intensity": null, "raman_active": true, "kinetic_energy": "Bi 66%, Ca 19%, O 15%"}, {"frequency_cm-1": 161, "symmetry": "B3g", "relative_intensity": null, "raman_active": true, "kinetic_energy": "Bi 79%"}, {"frequency_cm-1": 161, "symmetry": "B1g", "relative_intensity": null, "raman_active": true, "kinetic_energy": "O 42%, Ca 34%, Bi 24%"}, {"frequency_cm-1": 173, "symmetry": "Ag", "relative_intensity": null, "raman_active": true, "kinetic_energy": "Ca 41%, Bi 38%, O 21%"}, {"frequency_cm-1": 177, "symmetry": "B3u (∥ a)", "relative_intensity": 0, "raman_active": false, "kinetic_energy": "O 58%, Ca 30%"}, {"frequency_cm-1": 178, "symmetry": "Ag", "relative_intensity": null, "raman_active": true, "kinetic_energy": "Bi 43%, O 42%"}, {"frequency_cm-1": 179, "symmetry": "B1g", "relative_intensity": null, "raman_active": true, "kinetic_energy": "Bi 46%, O 38%, Ca 16%"}, {"frequency_cm-1": 181, "symmetry": "B2u (∥ b)", "relative_intensity": 4, "raman_active": false, "kinetic_energy": "O 42%, Ca 41%, Bi 17%"}, {"frequency_cm-1": 183, "symmetry": "B2g", "relative_intensity": null, "raman_active": true, "kinetic_energy": "Ca 51%, O 33%, Bi 16%"}, {"frequency_cm-1": 184, "symmetry": "B3g", "relative_intensity": null, "raman_active": true, "kinetic_energy": "Ca 52%, O 36%"}, {"frequency_cm-1": 186, "symmetry": "B1u (∥ c)", "relative_intensity": 14, "raman_active": false, "kinetic_energy": "Ca 52%, O 45%"}, {"frequency_cm-1": 190, "symmetry": "Au", "relative_intensity": null, "raman_active": false, "kinetic_energy": "O 53%, Ca 38%"}, {"frequency_cm-1": 196, "symmetry": "B2u (∥ b)", "relative_intensity": 2, "raman_active": false, "kinetic_energy": "O 62%, Bi 22%, Ca 16%"}, {"frequency_cm-1": 198, "symmetry": "Ag", "relative_intensity": null, "raman_active": true, "kinetic_energy": "O 83%"}, {"frequency_cm-1": 200, "symmetry": "B3u (∥ a)", "relative_intensity": 0, "raman_active": false, "kinetic_energy": "O 48%, Ca 42%"}, {"frequency_cm-1": 200, "symmetry": "B1u (∥ c)", "relative_intensity": 0, "raman_active": false, "kinetic_energy": "O 68%, Ca 19%"}, {"frequency_cm-1": 201, "symmetry": "B3g", "relative_intensity": null, "raman_active": true, "kinetic_energy": "O 41%, Ca 37%, Bi 22%"}, {"frequency_cm-1": 205, "symmetry": "B1g", "relative_intensity": null, "raman_active": true, "kinetic_energy": "O 49%, Ca 33%, Bi 18%"}, {"frequency_cm-1": 206, "symmetry": "Au", "relative_intensity": null, "raman_active": false, "kinetic_energy": "Ca 48%, O 37%"}, {"frequency_cm-1": 212, "symmetry": "B2u (∥ b)", "relative_intensity": 16, "raman_active": false, "kinetic_energy": "Ca 54%, O 45%"}, {"frequency_cm-1": 214, "symmetry": "B2g", "relative_intensity": null, "raman_active": true, "kinetic_energy": "Ca 48%, Bi 32%, O 20%"}, {"frequency_cm-1": 218, "symmetry": "B3u (∥ a)", "relative_intensity": 0, "raman_active": false, "kinetic_energy": "Ca 63%, O 29%"}, {"frequency_cm-1": 221, "symmetry": "Ag", "relative_intensity": null, "raman_active": true, "kinetic_energy": "Ca 63%, O 33%"}, {"frequency_cm-1": 223, "symmetry": "Au", "relative_intensity": null, "raman_active": false, "kinetic_energy": "Ca 56%, O 34%"}, {"frequency_cm-1": 226, "symmetry": "B1u (∥ c)", "relative_intensity": 0, "raman_active": false, "kinetic_energy": "O 47%, Ca 43%"}, {"frequency_cm-1": 228, "symmetry": "B2u (∥ b)", "relative_intensity": 6, "raman_active": false, "kinetic_energy": "Ca 60%, O 30%"}, {"frequency_cm-1": 231, "symmetry": "B3g", "relative_intensity": null, "raman_active": true, "kinetic_energy": "Ca 48%, O 42%"}, {"frequency_cm-1": 231, "symmetry": "B1g", "relative_intensity": null, "raman_active": true, "kinetic_energy": "O 80%"}, {"frequency_cm-1": 233, "symmetry": "B2g", "relative_intensity": null, "raman_active": true, "kinetic_energy": "O 89%"}, {"frequency_cm-1": 236, "symmetry": "B3u (∥ a)", "relative_intensity": 0, "raman_active": false, "kinetic_energy": "O 66%, Ca 26%"}, {"frequency_cm-1": 239, "symmetry": "Au", "relative_intensity": null, "raman_active": false, "kinetic_energy": "O 77%, Bi 17%"}, {"frequency_cm-1": 241, "symmetry": "B1g", "relative_intensity": null, "raman_active": true, "kinetic_energy": "O 50%, Ca 43%"}, {"frequency_cm-1": 241, "symmetry": "B1u (∥ c)", "relative_intensity": 23, "raman_active": false, "kinetic_energy": "O 56%, Ca 33%"}, {"frequency_cm-1": 242, "symmetry": "B3g", "relative_intensity": null, "raman_active": true, "kinetic_energy": "O 70%, Ca 28%"}, {"frequency_cm-1": 242, "symmetry": "B2g", "relative_intensity": null, "raman_active": true, "kinetic_energy": "O 55%, Ca 41%"}, {"frequency_cm-1": 243, "symmetry": "Ag", "relative_intensity": null, "raman_active": true, "kinetic_energy": "O 88%"}, {"frequency_cm-1": 245, "symmetry": "Ag", "relative_intensity": null, "raman_active": true, "kinetic_energy": "Ca 40%, O 36%, Bi 24%"}, {"frequency_cm-1": 252, "symmetry": "B1g", "relative_intensity": null, "raman_active": true, "kinetic_energy": "O 53%, Ca 33%"}, {"frequency_cm-1": 255, "symmetry": "B3u (∥ a)", "relative_intensity": 0, "raman_active": false, "kinetic_energy": "O 62%, Ca 31%"}, {"frequency_cm-1": 255, "symmetry": "B2g", "relative_intensity": null, "raman_active": true, "kinetic_energy": "Ca 77%, O 19%"}, {"frequency_cm-1": 257, "symmetry": "B2u (∥ b)", "relative_intensity": 12, "raman_active": false, "kinetic_energy": "O 83%"}, {"frequency_cm-1": 263, "symmetry": "B2u (∥ b)", "relative_intensity": 0, "raman_active": false, "kinetic_energy": "O 69%, Ca 29%"}, {"frequency_cm-1": 264, "symmetry": "B3g", "relative_intensity": null, "raman_active": true, "kinetic_energy": "Ca 73%, O 22%"}, {"frequency_cm-1": 264, "symmetry": "B3u (∥ a)", "relative_intensity": 15, "raman_active": false, "kinetic_energy": "O 59%, Ca 35%"}, {"frequency_cm-1": 265, "symmetry": "B1g", "relative_intensity": null, "raman_active": true, "kinetic_energy": "O 45%, Ca 42%"}, {"frequency_cm-1": 267, "symmetry": "B2u (∥ b)", "relative_intensity": 5, "raman_active": false, "kinetic_energy": "O 57%, Ca 24%, Bi 19%"}, {"frequency_cm-1": 270, "symmetry": "Ag", "relative_intensity": null, "raman_active": true, "kinetic_energy": "O 63%, Ca 24%"}, {"frequency_cm-1": 274, "symmetry": "Au", "relative_intensity": null, "raman_active": false, "kinetic_energy": "Ca 73%, O 15%"}, {"frequency_cm-1": 276, "symmetry": "B1u (∥ c)", "relative_intensity": 31, "raman_active": false, "kinetic_energy": "Ca 50%, O 33%, Bi 17%"}, {"frequency_cm-1": 276, "symmetry": "B3u (∥ a)", "relative_intensity": 43, "raman_active": false, "kinetic_energy": "O 83%"}, {"frequency_cm-1": 278, "symmetry": "Ag", "relative_intensity": null, "raman_active": true, "kinetic_energy": "O 59%, Ca 37%"}, {"frequency_cm-1": 283, "symmetry": "B1g", "relative_intensity": null, "raman_active": true, "kinetic_energy": "O 69%, Ca 25%"}, {"frequency_cm-1": 299, "symmetry": "Au", "relative_intensity": null, "raman_active": false, "kinetic_energy": "O 85%"}, {"frequency_cm-1": 305, "symmetry": "B2g", "relative_intensity": null, "raman_active": true, "kinetic_energy": "O 77%, Ca 22%"}, {"frequency_cm-1": 308, "symmetry": "B1u (∥ c)", "relative_intensity": 24, "raman_active": false, "kinetic_energy": "O 75%, Ca 23%"}, {"frequency_cm-1": 312, "symmetry": "B3g", "relative_intensity": null, "raman_active": true, "kinetic_energy": "O 94%"}, {"frequency_cm-1": 315, "symmetry": "Ag", "relative_intensity": null, "raman_active": true, "kinetic_energy": "O 83%"}, {"frequency_cm-1": 318, "symmetry": "B3u (∥ a)", "relative_intensity": 50, "raman_active": false, "kinetic_energy": "O 88%"}, {"frequency_cm-1": 320, "symmetry": "B2u (∥ b)", "relative_intensity": 12, "raman_active": false, "kinetic_energy": "O 88%"}, {"frequency_cm-1": 323, "symmetry": "B1g", "relative_intensity": null, "raman_active": true, "kinetic_energy": "O 91%", "motion": "stretches Bi–O"}, {"frequency_cm-1": 331, "symmetry": "B1u (∥ c)", "relative_intensity": 24, "raman_active": false, "kinetic_energy": "O 91%"}, {"frequency_cm-1": 337, "symmetry": "B3g", "relative_intensity": null, "raman_active": true, "kinetic_energy": "O 83%"}, {"frequency_cm-1": 338, "symmetry": "Ag", "relative_intensity": null, "raman_active": true, "kinetic_energy": "O 84%"}, {"frequency_cm-1": 338, "symmetry": "Au", "relative_intensity": null, "raman_active": false, "kinetic_energy": "O 97%"}, {"frequency_cm-1": 341, "symmetry": "B1g", "relative_intensity": null, "raman_active": true, "kinetic_energy": "O 79%, Ca 19%"}, {"frequency_cm-1": 341, "symmetry": "B2g", "relative_intensity": null, "raman_active": true, "kinetic_energy": "O 86%"}, {"frequency_cm-1": 345, "symmetry": "B1u (∥ c)", "relative_intensity": 13, "raman_active": false, "kinetic_energy": "O 87%"}, {"frequency_cm-1": 346, "symmetry": "B3u (∥ a)", "relative_intensity": 44, "raman_active": false, "kinetic_energy": "O 89%", "motion": "stretches Bi–O"}, {"frequency_cm-1": 357, "symmetry": "B2g", "relative_intensity": null, "raman_active": true, "kinetic_energy": "O 96%"}, {"frequency_cm-1": 359, "symmetry": "Au", "relative_intensity": null, "raman_active": false, "kinetic_energy": "O 87%"}, {"frequency_cm-1": 359, "symmetry": "B3g", "relative_intensity": null, "raman_active": true, "kinetic_energy": "O 94%"}, {"frequency_cm-1": 362, "symmetry": "B2u (∥ b)", "relative_intensity": 8, "raman_active": false, "kinetic_energy": "O 85%"}, {"frequency_cm-1": 372, "symmetry": "Au", "relative_intensity": null, "raman_active": false, "kinetic_energy": "O 97%", "motion": "stretches Bi–O"}, {"frequency_cm-1": 372, "symmetry": "B1u (∥ c)", "relative_intensity": 22, "raman_active": false, "kinetic_energy": "O 94%", "motion": "stretches Bi–O"}, {"frequency_cm-1": 377, "symmetry": "Ag", "relative_intensity": null, "raman_active": true, "kinetic_energy": "O 96%", "motion": "stretches Bi–O"}, {"frequency_cm-1": 384, "symmetry": "B3g", "relative_intensity": null, "raman_active": true, "kinetic_energy": "O 97%"}, {"frequency_cm-1": 385, "symmetry": "B2u (∥ b)", "relative_intensity": 100, "raman_active": false, "kinetic_energy": "O 91%", "motion": "stretches Bi–O"}, {"frequency_cm-1": 386, "symmetry": "B2g", "relative_intensity": null, "raman_active": true, "kinetic_energy": "O 97%"}, {"frequency_cm-1": 387, "symmetry": "B1g", "relative_intensity": null, "raman_active": true, "kinetic_energy": "O 96%", "motion": "stretches Bi–O"}, {"frequency_cm-1": 397, "symmetry": "B1u (∥ c)", "relative_intensity": 2, "raman_active": false, "kinetic_energy": "O 98%"}, {"frequency_cm-1": 397, "symmetry": "B3u (∥ a)", "relative_intensity": 5, "raman_active": false, "kinetic_energy": "O 98%", "motion": "stretches Bi–O"}, {"frequency_cm-1": 398, "symmetry": "Au", "relative_intensity": null, "raman_active": false, "kinetic_energy": "O 98%"}, {"frequency_cm-1": 399, "symmetry": "Ag", "relative_intensity": null, "raman_active": true, "kinetic_energy": "O 93%", "motion": "stretches Bi–O"}, {"frequency_cm-1": 401, "symmetry": "B3g", "relative_intensity": null, "raman_active": true, "kinetic_energy": "O 97%", "motion": "stretches Bi–O"}, {"frequency_cm-1": 405, "symmetry": "B2u (∥ b)", "relative_intensity": 6, "raman_active": false, "kinetic_energy": "O 97%", "motion": "stretches Bi–O"}, {"frequency_cm-1": 406, "symmetry": "Au", "relative_intensity": null, "raman_active": false, "kinetic_energy": "O 92%", "motion": "stretches Bi–O"}, {"frequency_cm-1": 409, "symmetry": "B1g", "relative_intensity": null, "raman_active": true, "kinetic_energy": "O 94%", "motion": "stretches Bi–O"}, {"frequency_cm-1": 412, "symmetry": "B2g", "relative_intensity": null, "raman_active": true, "kinetic_energy": "O 92%"}, {"frequency_cm-1": 418, "symmetry": "B2g", "relative_intensity": null, "raman_active": true, "kinetic_energy": "O 99%", "motion": "stretches Bi–O"}, {"frequency_cm-1": 420, "symmetry": "B3g", "relative_intensity": null, "raman_active": true, "kinetic_energy": "O 96%", "motion": "stretches Bi–O"}, {"frequency_cm-1": 421, "symmetry": "B3u (∥ a)", "relative_intensity": 53, "raman_active": false, "kinetic_energy": "O 95%", "motion": "stretches Bi–O"}, {"frequency_cm-1": 425, "symmetry": "Ag", "relative_intensity": null, "raman_active": true, "kinetic_energy": "O 95%", "motion": "stretches Bi–O"}, {"frequency_cm-1": 425, "symmetry": "B1g", "relative_intensity": null, "raman_active": true, "kinetic_energy": "O 97%", "motion": "stretches Bi–O"}, {"frequency_cm-1": 426, "symmetry": "B1u (∥ c)", "relative_intensity": 0, "raman_active": false, "kinetic_energy": "O 93%", "motion": "stretches Bi–O"}, {"frequency_cm-1": 429, "symmetry": "B2u (∥ b)", "relative_intensity": 10, "raman_active": false, "kinetic_energy": "O 97%", "motion": "stretches Bi–O"}, {"frequency_cm-1": 431, "symmetry": "B3u (∥ a)", "relative_intensity": 2, "raman_active": false, "kinetic_energy": "O 97%", "motion": "stretches Bi–O"}, {"frequency_cm-1": 441, "symmetry": "Ag", "relative_intensity": null, "raman_active": true, "kinetic_energy": "O 98%", "motion": "stretches Bi–O"}, {"frequency_cm-1": 441, "symmetry": "B2u (∥ b)", "relative_intensity": 22, "raman_active": false, "kinetic_energy": "O 96%", "motion": "stretches Bi–O"}, {"frequency_cm-1": 445, "symmetry": "B1u (∥ c)", "relative_intensity": 32, "raman_active": false, "kinetic_energy": "O 96%", "motion": "stretches Bi–O"}, {"frequency_cm-1": 450, "symmetry": "B2g", "relative_intensity": null, "raman_active": true, "kinetic_energy": "O 97%", "motion": "stretches Bi–O"}, {"frequency_cm-1": 460, "symmetry": "B3u (∥ a)", "relative_intensity": 26, "raman_active": false, "kinetic_energy": "O 95%", "motion": "stretches Bi–O"}, {"frequency_cm-1": 465, "symmetry": "Au", "relative_intensity": null, "raman_active": false, "kinetic_energy": "O 97%", "motion": "stretches Bi–O"}, {"frequency_cm-1": 473, "symmetry": "B1u (∥ c)", "relative_intensity": 6, "raman_active": false, "kinetic_energy": "O 96%", "motion": "stretches Bi–O"}, {"frequency_cm-1": 475, "symmetry": "B3g", "relative_intensity": null, "raman_active": true, "kinetic_energy": "O 94%"}, {"frequency_cm-1": 480, "symmetry": "B1g", "relative_intensity": null, "raman_active": true, "kinetic_energy": "O 98%", "motion": "stretches Bi–O"}, {"frequency_cm-1": 486, "symmetry": "Au", "relative_intensity": null, "raman_active": false, "kinetic_energy": "O 94%", "motion": "stretches Bi–O"}, {"frequency_cm-1": 497, "symmetry": "Ag", "relative_intensity": null, "raman_active": true, "kinetic_energy": "O 98%", "motion": "stretches Bi–O"}, {"frequency_cm-1": 500, "symmetry": "B2g", "relative_intensity": null, "raman_active": true, "kinetic_energy": "O 97%", "motion": "stretches Bi–O"}, {"frequency_cm-1": 507, "symmetry": "B3g", "relative_intensity": null, "raman_active": true, "kinetic_energy": "O 97%", "motion": "stretches Bi–O"}, {"frequency_cm-1": 510, "symmetry": "B3u (∥ a)", "relative_intensity": 2, "raman_active": false, "kinetic_energy": "O 91%", "motion": "stretches Bi–O"}, {"frequency_cm-1": 512, "symmetry": "B2u (∥ b)", "relative_intensity": 0, "raman_active": false, "kinetic_energy": "O 94%", "motion": "stretches Bi–O"}, {"frequency_cm-1": 515, "symmetry": "Au", "relative_intensity": null, "raman_active": false, "kinetic_energy": "O 98%", "motion": "stretches Bi–O"}, {"frequency_cm-1": 515, "symmetry": "B1u (∥ c)", "relative_intensity": 11, "raman_active": false, "kinetic_energy": "O 97%", "motion": "stretches Bi–O"}, {"frequency_cm-1": 521, "symmetry": "B1g", "relative_intensity": null, "raman_active": true, "kinetic_energy": "O 93%", "motion": "stretches Bi–O"}, {"frequency_cm-1": 539, "symmetry": "B2u (∥ b)", "relative_intensity": 13, "raman_active": false, "kinetic_energy": "O 95%", "motion": "stretches Bi–O"}, {"frequency_cm-1": 546, "symmetry": "B3u (∥ a)", "relative_intensity": 35, "raman_active": false, "kinetic_energy": "O 94%", "motion": "stretches Bi–O"}, {"frequency_cm-1": 551, "symmetry": "B3g", "relative_intensity": null, "raman_active": true, "kinetic_energy": "O 97%", "motion": "stretches Bi–O"}, {"frequency_cm-1": 552, "symmetry": "B2g", "relative_intensity": null, "raman_active": true, "kinetic_energy": "O 97%", "motion": "stretches Bi–O"}, {"frequency_cm-1": 559, "symmetry": "Ag", "relative_intensity": null, "raman_active": true, "kinetic_energy": "O 95%", "motion": "stretches Bi–O"}, {"frequency_cm-1": 563, "symmetry": "B1g", "relative_intensity": null, "raman_active": true, "kinetic_energy": "O 95%", "motion": "stretches Bi–O"}, {"frequency_cm-1": 569, "symmetry": "Au", "relative_intensity": null, "raman_active": false, "kinetic_energy": "O 97%", "motion": "stretches Bi–O"}, {"frequency_cm-1": 571, "symmetry": "B1u (∥ c)", "relative_intensity": 5, "raman_active": false, "kinetic_energy": "O 98%", "motion": "stretches Bi–O"}, {"frequency_cm-1": 582, "symmetry": "B2g", "relative_intensity": null, "raman_active": true, "kinetic_energy": "O 97%", "motion": "stretches Bi–O"}, {"frequency_cm-1": 583, "symmetry": "B2u (∥ b)", "relative_intensity": 5, "raman_active": false, "kinetic_energy": "O 97%", "motion": "stretches Bi–O"}, {"frequency_cm-1": 585, "symmetry": "B3g", "relative_intensity": null, "raman_active": true, "kinetic_energy": "O 98%", "motion": "stretches Bi–O"}, {"frequency_cm-1": 588, "symmetry": "B1u (∥ c)", "relative_intensity": 30, "raman_active": false, "kinetic_energy": "O 96%", "motion": "stretches Bi–O"}, {"frequency_cm-1": 597, "symmetry": "B2g", "relative_intensity": null, "raman_active": true, "kinetic_energy": "O 97%", "motion": "stretches Bi–O"}, {"frequency_cm-1": 598, "symmetry": "B1g", "relative_intensity": null, "raman_active": true, "kinetic_energy": "O 97%", "motion": "stretches Bi–O"}, {"frequency_cm-1": 598, "symmetry": "B3u (∥ a)", "relative_intensity": 0, "raman_active": false, "kinetic_energy": "O 94%", "motion": "stretches Bi–O"}, {"frequency_cm-1": 599, "symmetry": "Au", "relative_intensity": null, "raman_active": false, "kinetic_energy": "O 97%", "motion": "stretches Bi–O"}, {"frequency_cm-1": 599, "symmetry": "Ag", "relative_intensity": null, "raman_active": true, "kinetic_energy": "O 98%", "motion": "stretches Bi–O"}, {"frequency_cm-1": 603, "symmetry": "B3g", "relative_intensity": null, "raman_active": true, "kinetic_energy": "O 97%", "motion": "stretches Bi–O"}, {"frequency_cm-1": 607, "symmetry": "B1u (∥ c)", "relative_intensity": 0, "raman_active": false, "kinetic_energy": "O 99%", "motion": "stretches Bi–O"}, {"frequency_cm-1": 610, "symmetry": "B2g", "relative_intensity": null, "raman_active": true, "kinetic_energy": "O 98%", "motion": "stretches Bi–O"}, {"frequency_cm-1": 613, "symmetry": "Au", "relative_intensity": null, "raman_active": false, "kinetic_energy": "O 97%", "motion": "stretches Bi–O"}, {"frequency_cm-1": 618, "symmetry": "B3g", "relative_intensity": null, "raman_active": true, "kinetic_energy": "O 96%", "motion": "stretches Bi–O"}, {"frequency_cm-1": 623, "symmetry": "Ag", "relative_intensity": null, "raman_active": true, "kinetic_energy": "O 96%", "motion": "stretches Bi–O"}, {"frequency_cm-1": 623, "symmetry": "B1g", "relative_intensity": null, "raman_active": true, "kinetic_energy": "O 97%", "motion": "stretches Bi–O"}, {"frequency_cm-1": 627, "symmetry": "B2u (∥ b)", "relative_intensity": 4, "raman_active": false, "kinetic_energy": "O 94%", "motion": "stretches Bi–O"}, {"frequency_cm-1": 631, "symmetry": "B3u (∥ a)", "relative_intensity": 2, "raman_active": false, "kinetic_energy": "O 94%", "motion": "stretches Bi–O"}]}, "ground_state": {"method": "r²SCAN", "program": "dft", "energy_above_hull_meV_per_atom": 8, "magnetic_order": "none"}, "notes_on_the_results": {"notes": ["The Born charges, as means over directions and each element's atoms, are 2.60 for Ca, 4.34 for Bi and −2.26 for O. A line's dipole needn't follow from the mean Born charges, since their principal values run from 3.07 to 5.61 for Bi and from −3.50 to −1.20 for O.", "The remaining notes are on the crystal's structure and ground state.", "The crystal's relaxation moved far from the starting structure.", "At its size, the gap in r²SCAN is typically 20 to 40% too narrow, by our tests, and can be under half the real one."]}, "run_times": {"this_property": ["r²SCAN DFPT Γ-point phonons, permittivity and Born charges with their ground state (64 atoms, 30 k-points, further k-points of its own for the field's response): 22 s on one H100 GPU."]}}